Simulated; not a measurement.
{"formula": "NiPtAu2Sn6", "space_group": "P2_1/c", "property": "electric field gradients and quadrupole couplings", "method": {"name": "r²SCAN", "program": "our DFT code", "known_error": "These runs use's own PAW data, which differ from the ground state's."}, "notes": ["The gradients are for atoms at rest. Vzz is the tensor's principal value of largest size. A coupling is the size of eQVzz/h, for the isotope's tabulated quadrupole moment Q (Stone, IAEA, INDC(NDS)-0833, 2021). A site's number counts its element's sites in the structure's order.", "Spin–orbit coupling is left out, which can move the gradients at and beside Pt, Au and Sn. In our tests it moved some heavy elements' by next to nothing, and Bi's in Bi₂Se₃ by over half.", "We haven't compared a gradient at Pt with measurement, so the known error doesn't cover it.", "The remaining notes are on the crystal's structure and ground state.", "r²SCAN puts grey tin, the reference for Sn, about 0.1 eV per atom too far below white tin, the metal (against the real difference in Mehl et al., arXiv:2010.07168). So a metal's formation energy can be about 0.1 eV too high for each Sn atom, as our fit to measured intermetallics also finds, with a wide scatter. That changes its energy above the hull only where elemental Sn is a competing phase."], "caution": "Some of these results are doubtful; see the notes after them.", "values": {"sites": {"Ni": {"Vzz_1e21_V_per_m2": 1.31, "asymmetry": 0.23, "isotope": "61Ni", "quadrupole_coupling_size_MHz": 5.15, "highest_NQR_line_MHz": 2.6}, "Pt": {"Vzz_1e21_V_per_m2": 11.8, "asymmetry": 0.18}, "Au": {"Vzz_1e21_V_per_m2": 16.4, "asymmetry": 0.74, "Vzz_axis": "at 88° to its shortest bond (to Sn)", "isotope": "197Au", "quadrupole_coupling_size_MHz": 217, "highest_NQR_line_MHz": 118}, "Sn1": {"Vzz_1e21_V_per_m2": -21.8, "asymmetry": 0.48}, "Sn2": {"Vzz_1e21_V_per_m2": -19.0, "asymmetry": 0.27}, "Sn3": {"Vzz_1e21_V_per_m2": 21.9, "asymmetry": 0.18}}}, "structure": {"cell": {"a": 7.12, "b": 6.542, "c": 11.758, "beta": 125.7}, "sites": [["Ni", "2a", 0, 0, 0], ["Pt", "2d", 0.5, 0, 0.5], ["Au", "4e", 0.2197, 0.1398, 0.7371], ["Sn", "4e", 0.1002, 0.1826, 0.4198], ["Sn", "4e", 0.225, 0.6693, 0.4123], ["Sn", "4e", 0.3924, 0.5244, 0.7396]], "relaxed_in": "r²SCAN", "starting_structure": "a calculated one from the Alexandria database"}, "ground_state": {"method": "r²SCAN", "program": "our DFT code", "energy_above_hull_meV_per_atom": 69, "magnetic_order": "none"}, "notes_on_the_results": {"notes": ["By Löwdin's projections in our DFT code, Au's d orbitals hold 9.60 electrons, and dxy + dx²−y² − (dxz + dyz)/2 − dz² is −0.06, with z along the axis of Vzz. These counts move charge from anions to cations, so they compare only between sites with like neighbours, and to about 0.03 electron. A positive imbalance makes Vzz more positive, but uneven p orbitals, which aren't counted, often outweigh it.", "The gradient at Pt is what is left of large parts that cancel.", "The gradient at Au is less sure than the known error says. Those of linear gold(I) were 11 to 38% too small, and those of square-planar gold(III) up to 1.9 mm/s off, most of all where the measured one is near zero.", "The gradient at Ni is less sure than the known error says. In our repeats of gradients over 0.3 × 10²¹ V/m² that passed our other checks, our DFT code's and VASP's sizes differed by over a quarter at 17 of 48 sites of Ni, against 4% of the sites of most other elements.", "At Ni, Pt, Sn1, Sn2 and Sn3, a coarser mesh of k-points may change the gradient by up to a quarter, or by 0.04 × 10²¹ V/m² where it is small."]}, "run_times": {"this_property": ["Our DFT code, r²SCAN single point with electric field gradients (20 atoms, 420 k-points): 1.9 min on 16 vCPUs (Intel Xeon).", "Our DFT code, r²SCAN single point with electric field gradients on a coarser k-mesh as a check (20 atoms, 200 k-points): 4.2 min on 4 vCPUs (Intel Xeon).", "Our DFT code, r²SCAN single point (20 atoms, 200 k-points): 81 s on 16 vCPUs (Intel Xeon).", "Together these used 69 vCPU-minutes."]}}